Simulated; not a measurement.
{"formula": "V11Cr", "space_group": "Cmmm", "property": "plasma frequency and Fermi velocity", "method": {"name": "r²SCAN", "program": "The DFT code and BoltzTraP2 26.3.1", "known_error": "In our tests on 28 metals, its plasma frequencies missed the measured ones by 13% in the median and were mostly too high, most of all in the magnets Fe and FeSn, at 1.7 and 2.6 times the measured."}, "notes": ["BoltzTraP2 interpolated the bands from 12751 irreducible k-points. The sums over the Fermi surface are at 300 K, without spin–orbit coupling. The plasma frequency is Drude's, unscreened. All electrons are taken to have one mean free path λ, which isn't calculated. Correlations that make electrons heavier are left out.", "These are the figures of the magnetic order that is given, and can change much with that order.", "The remaining notes are on the crystal's structure and ground state.", "r²SCAN puts the magnetic metals Cr, Fe and Co too low in energy beside many of their compounds, so one that has been made can seem unstable, most of all where that element is among its competing phases.", "r²SCAN can give a metal moments that are too large, or that the real one lacks, and can choose the wrong order."], "caution": "The crystal's structure or ground state is in some doubt; see the notes after the results.", "values": {"plasma_frequency_eV": 4.12, "rms_fermi_velocity_1e5_m_per_s": 2.55, "resistivity_times_mean_free_path_1e-16_ohm_m2": 8.23, "lowest_plasma_frequency_eV": 3.88, "highest_plasma_frequency_eV": 4.35, "resistivity_times_mean_free_path_along_best_axis_1e-16_ohm_m2": 7.31, "resistivity_times_mean_free_path_along_worst_axis_1e-16_ohm_m2": 9.59}, "structure": {"cell": {"a": 4.219, "b": 12.65, "c": 5.959}, "sites": [["V", "2a", 0, 0, 0], ["V", "4i", 0, 0.3342, 0], ["V", "4j", 0, 0.3311, 0.5], ["V", "4l", 0, 0.5, 0.2505], ["V", "8n", 0, 0.1663, 0.2514], ["Cr", "2d", 0, 0, 0.5]], "relaxed_in": "r²SCAN", "starting_structure": "a guess, made by putting other elements into another crystal's structure, and relaxing or resizing it with learned potentials"}, "ground_state": {"method": "r²SCAN", "program": "dft", "energy_above_hull_meV_per_atom": 5, "magnetic_order": "antiferromagnetic", "kind_of_order_is_decided_in_this_method": false}, "notes_on_the_results": {"notes": ["The plasma frequency is 4.35 eV along a, 4.12 along b and 3.88 along c, with a root mean square of 4.12. On their own k-mesh, these sums have 1.33 states per eV and atom at the Fermi level.", "The resistivity times λ is 7.31 × 10⁻¹⁶ Ω m² along a, 8.11 along b and 9.59 along c, with a harmonic mean of 8.23.", "The remaining notes are on the crystal's structure and ground state.", "The magnetic order is undecided, since the lowest states are too close to rank with confidence."]}, "run_times": {"this_property": ["r²SCAN single point with band energies, 85 runs (24 atoms, 288 k-points, spin-polarised): from 81 s (bands at 54 k-points) to 5.1 min (bands at 311 k-points) on 16 vCPUs, summing to 3.6 h.", "BoltzTraP2, band interpolation and Boltzmann transport, 5 runs (24 atoms, 44 bands): from 11 s (54 irreducible k-points) to 37 s (2,106 irreducible k-points) on 4 vCPUs (Intel Xeon), summing to 89 s.", "BoltzTraP2, band interpolation and Boltzmann transport, 2 runs (24 atoms, 44 bands): 3.9 min (5,494 irreducible k-points) and 12 min (12,751 irreducible k-points) on 32 vCPUs (AMD EPYC).", "Together these used 66 vCPU-hours."]}}